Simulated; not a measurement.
{"formula": "Cu2ZnSnS4", "space_group": "I-42m", "property": "point defect", "of": {"defect": "Al on Sn's site"}, "method": {"name": "HSE06 supercell at one k-point, with the atoms held where r²SCAN left them after a search in PBEsol, and corrected for its size", "program": "VASP 6.6.1, with our DFT code for the band gap and the permittivities, our DFT code for the step to the valence-band top, and pydefect 0.10.1 for the correction", "known_error": "Only two deep acceptors' levels were checked, which were 0.06 and 0.13 eV deeper than measured. Any check of this hybrid's levels against measurement, here or in the notes, used r²SCAN's step from the supercell's highest filled level to the valence-band top. None was repeated with the hybrid's own step, which is used here. That step is calculated in our DFT code, and is taken to be the same in VASP."}, "notes": ["Only the nearest neighbours are listed, so longer bonds may be left out.", "A shallow level's depth isn't the hybrid's own, since the model takes its mass and permittivity from the study in r²SCAN.", "The remaining notes are on the crystal's structure and ground state.", "r²SCAN puts Cu's and Ag's filled d levels too high, so such a compound's gap is typically 0.6 to 1.1 eV too narrow, and can close."], "caution": "Some of these results are doubtful; see the notes after them.", "values": {"host_band_gap_eV": 1.16, "stable_charges": [0, -1], "transition_levels": [{"charges": "0/-1", "above_valence_band_eV": 0.07, "below_conduction_band_eV": 1.08, "kind": "shallow acceptor"}]}, "structure": {"cell": {"a": 5.404, "c": 10.855}, "sites": [["Cu", "4d", 0, 0.5, 0.25], ["Zn", "2a", 0, 0, 0], ["Sn", "2b", 0, 0, 0.5], ["S", "8i", 0.2424, 0.2424, 0.1328]], "relaxed_in": "r²SCAN", "starting_structure": "a calculated one from the Materials Project"}, "ground_state": {"method": "r²SCAN", "program": "our DFT code", "energy_above_hull_meV_per_atom": 5, "magnetic_order": "none"}, "notes_on_the_results": {"notes": ["Charges from +1 to −1 were calculated, in a supercell of 48 atoms whose images lie 10.1 Å apart. There, at one mean-value k-point, away from Γ, VASP relaxed six defect structures with PBEsol, and then, with r²SCAN, the best at each charge that the defect held. A relaxation stops, often at its first step in the second functional, once it is predicted to gain under 4 meV more in the first or 8 meV in the second, and that gain is counted. One that runs out of steps may have up to 50 meV left. The size correction (after Kumagai and Oba) uses a static permittivity of 10.5 to 11.2 by axis, from our DFT code's perturbation theory with r²SCAN. That functional gives this crystal a direct gap of only 0.33 eV, so the permittivity is a rough one, from a coarse k-mesh that avoids the points of high symmetry.", "VASP then ran HSE06 on two of the defect's structures and on the perfect cell, with the atoms held. Those are the states that were stable in r²SCAN or might become so, and the hybrid hasn't tested any other charge. The valence-band top is the perfect cell's highest level, moved by HSE06's own step from its k-point to the true top, and the gap of 1.2 eV is HSE06's by our DFT code. These values leave out spin–orbit coupling, which hardly changes the ground state's gap. The step from the perfect cell's highest filled level to the valence-band top is 0.37 eV, by two HSE06 runs in our DFT code on r²SCAN's structures: the perfect supercell at its one k-point, and the crystal's own cell on a k-mesh. Having only one k-point shifts that level, usually downwards through the exact exchange, and counting the step from it cancels that error.", "As the Fermi level rises through the gap, the defect's charge goes from 0 to −1. (0/−1) is shallow: no deeper state of its hole was found, and a hydrogen-like model with a calculated band mass of 0.65 free-electron masses binds it by roughly 0.074 eV. No positive state was found to be stable in the gap.", "Counting from the valence-band top, the study from r²SCAN's energies, in the same gap, has (0/−1) shallow, about 0.074 eV from the valence-band top by a hydrogen-like model.", "At a charge of −1, it has 4 S at 2.27 Å, where Sn had 4 S at 2.44 Å.", "Another form of this crystal is 3 meV per atom lower, so this one may be unstable to a distortion that this supercell can't hold."]}, "run_times": {"this_property": ["Our DFT code, HSE06 single point with band energies (8 atoms, 5×5×5 k-mesh, bands at 1 k-point): 46 s on 16 vCPUs (AMD EPYC).", "Our DFT code, r²SCAN single point with band energies (8 atoms, 147 k-points, bands at 4 k-points): 7 s on 4 vCPUs (AMD EPYC).", "Our DFT code, r²SCAN DFPT permittivity and Born charges with their ground state (8 atoms, 75 k-points): 5.6 min on 4 vCPUs (AMD EPYC).", "Our DFT code, r²SCAN DFPT Γ-point phonons with their ground state (8 atoms, 75 k-points): 5.6 min on 16 vCPUs (AMD EPYC).", "pydefect, finite-size charge corrections, 8 runs: 2 s each on 4 vCPUs, summing to 16 s.", "Our DFT code, HSE06 single point of the perfect supercell for the step to the valence-band top (48 atoms, 1 k-point): 19 s on 16 vCPUs (Intel Xeon).", "Our DFT code, HSE06 single point with band edges for the step to the valence-band top (8 atoms, 125 k-points): 22 s on 16 vCPUs (Intel Xeon).", "Its runs, timed or not, include those on the perfect crystal, and the semilocal search for the defect's structures."]}}